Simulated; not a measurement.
{"formula": "LaGaAl2", "space_group": "Amm2", "property": "orbital make-up of the electronic states", "method": {"name": "r²SCAN, with Löwdin's projections of the states", "program": "our DFT code", "known_error": "In our tests on 61 crystals, our DFT code and VASP agreed within 0.05 eV on a centre and 1 point on a share nine times in ten, but another choice of orbitals often changes a share by 10 to 60% of itself, and typically moves a centre by 0.1 eV, or by 0.3 for an early metal's d and 0.7 for a metal's p."}, "notes": ["Our DFT code projects the states on free atoms' orbitals, made orthogonal by Löwdin's method, and our own script averages over energy, so counts and shares are approximate.", "A shell's centre is the mean energy of the middle 80% of its filled states, over all its element's atoms, and its marks are the means around their 10% and 90% points. Its count includes its share of the bonds, so a formally empty shell has one too.", "Energies are from the Fermi level, and states are counted down to −12 eV, or −17 for La 5d, Ga 4s, Ga 4p and Al 3p. A shell may have gaps between its marks, so its centre is a mean and needn't be a level. Weight in a distant band can pull a mark far out, and the centre too.", "Densities of states are of both spins, and are converged to about 5%, except beside narrow peaks and in dips. Those at the Fermi level are averaged over about 0.1 eV, so beside a steep edge they take in its tail.", "The rest of the states lies in shells that aren't named, such as most elements' outer s, or in no orbital, as between the atoms. Most metals' empty p shells aren't projected on, so their neighbours' counts and shares take in part of that weight.", "The d shell of La is wide enough to take in part of the neighbours' states, so its weight in the filled states and at the Fermi level can be too high.", "The f shell of La is empty in the free atom, so its count is mixed in from other states, and its weight in the filled states and at the Fermi level depends much on the projection."], "values": {"filled_shells": {"La 5d": {"electrons_per_atom": 2.4, "centre_eV": -1.89, "lower_mark_eV": -5.2, "upper_mark_eV": -0.5}, "La 4f": {"electrons_per_atom": 0.1, "centre_eV": -1.29, "lower_mark_eV": -4.0, "upper_mark_eV": -0.2}, "Ga 4s": {"electrons_per_atom": 1.1, "centre_eV": -5.95, "lower_mark_eV": -9.5, "upper_mark_eV": -2.2}, "Ga 4p": {"electrons_per_atom": 2.1, "centre_eV": -2.92, "lower_mark_eV": -8.1, "upper_mark_eV": -0.7}, "Al 3p": {"electrons_per_atom": 2.0, "centre_eV": -3.04, "lower_mark_eV": -8.7, "upper_mark_eV": -0.7}}, "states_at_the_fermi_level_per_eV_per_atom": 0.32, "mean_states_per_eV_per_atom_in_ranges_from_the_fermi_level": {"−1.5 to 0 eV": 0.6, "−0.3 to 0 eV": 0.34, "0 to 0.3 eV": 0.27, "0 to 1.5 eV": 0.39}, "shares_at_the_fermi_level_percent": {"La 5d": 37, "Al 3p": 34, "Ga 4p": 17, "La 4f": 5, "Ga 4s": 1, "the rest": 6}, "states_at_the_fermi_level_per_eV_per_atom_of_its_element": {"La 5d": 0.47, "La 4f": 0.068, "Ga 4s": 0.018, "Ga 4p": 0.21, "Al 3p": 0.21}}, "structure": {"cell": {"a": 4.53, "b": 6.713, "c": 11.63}, "sites": [["La", "2a", 0, 0, 0], ["La", "2b", 0.5, 0, 0.3338], ["Ga", "4d", 0, 0.2064, 0.737], ["Al", "2a", 0, 0, 0.5353], ["Al", "2b", 0.5, 0, 0.801], ["Al", "4e", 0.5, 0.2053, 0.5981]], "relaxed_in": "r²SCAN", "starting_structure": "a calculated one from the Open Quantum Materials Database"}, "ground_state": {"method": "r²SCAN", "program": "our DFT code", "energy_above_hull_meV_per_atom": 29, "magnetic_order": "none"}, "notes_on_the_results": {"notes": ["Within 1.5 eV of the Fermi level the density of states, per eV and atom and averaged over about 0.1 eV, is highest (0.84) at −1.00 eV. It stays above half of that from −2.12 to −0.43 eV, which reaches beyond those 1.5 eV. Within 1.5 eV of the Fermi level it is lowest (0.21) at +0.55 eV."]}, "run_times": {"this_property": ["Our DFT code, r²SCAN single point with density of states (8 atoms, 288 k-points, 2,160-point k-mesh for the density of states): 31 s on 16 vCPUs (AMD EPYC)."]}}